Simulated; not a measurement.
{"formula": "Mg2Ge", "space_group": "Fm-3m", "property": "the electronic and static permittivities, Born charges and optical vibrations at Γ", "method": {"name": "the dielectric response, starting from the crystal as relaxed in HSE06", "program": "our DFT code", "run_in": "HSE06", "as_run": ["Our DFT code calculated the response to a field and the vibrations at Γ by perturbation theory in HSE06, for the relaxed crystal."], "by_quantity": ["birefringence: HSE06, of the electrons alone, at long wavelengths; in size", "refractive index: HSE06, of the electrons alone, at long wavelengths"], "in_general": "Perturbation theory gives the electronic permittivity and, except in most magnets, the Born charges. Where it can't take the ground state's functional, another stands in. Harmonic vibrations give the ions' part. Against measurements, r²SCAN's electronic permittivity was typically 5% off (HSE06's 2%), at worst 31% high or 66% low, and the top frequency 3%. Across 120 crystals, r²SCAN's static permittivity was typically 4% off below 20, and 21% above. Our DFT code gives the electrons' response and force constants. A repeat uses VASP. Our own scripts take slopes where runs give only forces or Berry phases, impose symmetry and sum rules, find the modes, and apply Gonze and Lee's formulas."}, "notes": ["Our DFT code calculated the response to a field and the vibrations at Γ by perturbation theory in HSE06, for the relaxed crystal."], "structure": {"cell": {"a": 6.383}, "sites": [["Mg", "8c", 0.25, 0.25, 0.25], ["Ge", "4a", 0, 0, 0]], "relaxed_in": "HSE06", "starting_structure": "a measured one from the Crystallography Open Database"}, "values": {"electronic_permittivity": 13.54, "static_permittivity": 20.8, "refractive_index": 3.68, "birefringence": 0, "lowest_optical_vibration_at_Γ_in_cm⁻¹": 217, "highest_vibration_at_Γ_without_the_longitudinal_shift_in_cm⁻¹": 259, "highest_vibration_at_Γ_with_the_longitudinal_shift_in_cm⁻¹": 269}, "notes_on_the_results": {"notes": ["Electronic permittivity ε∞, with the ions held: 13.54. Well below the gap and above the vibrations, the mean gives a refractive index of 3.680.", "Born charges in e, as means over directions: Mg +1.82, Ge −3.64.", "Static permittivity, with the ions free and the cell held: 20.8. The ions' part comes from the vibration at 217 cm⁻¹, whose kinetic energy is 60% Mg and 40% Ge.", "Optical vibrations at Γ, without the longitudinal shift, in cm⁻¹: 217* (×3), 259 (×3). Those marked * are infrared-active. The lowest one's kinetic energy is 60% Mg and 40% Ge, and the highest one's 100% Mg. With the field that a long polar wave brings, the highest frequency in any direction is 269 cm⁻¹, and that vibration's kinetic energy is 60% Mg and 40% Ge."]}, "run_times": {"this_calculation": ["Our DFT code, HSE06 DFPT Γ-point phonons with their ground state (3 atoms, 6×6×6 k-mesh): 4.7 min on 16 vCPUs (Intel Xeon).", "Our DFT code, HSE06 single point (3 atoms, 4×4×4 k-mesh): 25 s on 16 vCPUs (Intel Xeon).", "Our DFT code, HSE06 DFPT permittivity and Born charges with their ground state (3 atoms, 4×4×4 k-mesh, 6×6×6 non-uniform k-mesh for the field's response in a reduced basis, 3×3×3 k-mesh for the exact exchange in that response): 2.2 min on 16 vCPUs (Intel Xeon).", "Together these used 1.9 vCPU-hours."]}}